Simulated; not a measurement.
{"formula": "CaMgAuZn", "space_group": "F-43m", "property": "Mössbauer parameters", "of": {"nucleus": "197Au"}, "method": {"name": "r²SCAN", "program": "dft", "known_error": "In our tests on ten salts, and no alloy, its splittings missed the measured ones by 0.4 mm/s on average, and by as much where they were small."}, "notes": ["The parameters are for atoms at rest. They are calculated with harder PAW data than usual. Velocities are for the γ ray of 77.3 keV.", "The line was fitted to shifts from −1.47 to +2.45 mm/s, so one outside that range may be further off.", "The values leave out spin–orbit coupling."], "structure": {"cell": {"a": 6.905}, "sites": [["Ca", "4a", 0, 0, 0], ["Mg", "4b", 0.5, 0.5, 0.5], ["Au", "4c", 0.25, 0.25, 0.25], ["Zn", "4d", 0.75, 0.75, 0.75]], "relaxed_in": "r²SCAN", "starting_structure": "a calculated one from the Alexandria database"}, "values": {"sites": {"Au": {"isomer_shift_mm_per_s": null, "quadrupole_splitting_mm_per_s": 0}}}, "ground_state": {"method": "r²SCAN", "program": "dft", "energy_above_hull_meV_per_atom": 125, "magnetic_order": "none"}, "notes_on_the_results": {"notes": ["At Au the isomer shift comes out as +5.41 mm/s.", "By Löwdin's projections, Au's d orbitals hold 9.74 electrons. These counts move charge from anions to cations, so they compare only between sites with like neighbours, and to about 0.03 electron.", "The isomer shift is against a source in Pt, from the density at the nucleus by a straight line that is fitted to the measured shifts of 12 sites. It misses those by nearly a fifth of their range, so the shift isn't given as a value."]}, "run_times": {"this_property": ["r²SCAN single point with electric field gradients, 2 runs (4 atoms, 800 eV cutoff): 26 s (17×17×17 k-mesh) and 55 s (23×23×23 k-mesh) on 4 vCPUs (AMD EPYC).", "r²SCAN single point (4 atoms, 14×14×14 k-mesh): 12 s on 4 vCPUs (AMD EPYC).", "Together these used 6.2 vCPU-minutes."]}}